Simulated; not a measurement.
{"formula": "SrIn2N2", "space_group": "P6_3/mmc", "property": "dielectric response", "method": {"name": "r²SCAN perturbation theory, at 0 K", "program": "dft", "known_error": "In our tests against measurements, in r²SCAN, electronic permittivities of main-group and closed-shell compounds were typically 4% too high (65 crystals), and static ones under 20 were 4% off (85, mostly measured at room temperature)."}, "notes": ["In our tests on crystals that have gaps under 1.5 eV and no Pb or Bi, the electronic permittivity was up to 40% off.", "The indices and the reflectance, at normal incidence, hold well below the gap and above the vibrations, and the polarisability is by Clausius and Mossotti's relation. A single permittivity is a mean over directions, and the single index and the reflectance follow from the mean electronic permittivity. The principal indices are listed lowest first, and the birefringence is their spread.", "Tensors have x along a and y in the plane of a and b, and a Born tensor is that of the atom at its site's listed position, with a row for each direction of the field.", "The listed frequencies are harmonic, at Γ and transverse, with each degenerate set given once. Stability away from Γ wasn't calculated."], "caution": "Some of these results are doubtful; see the notes after them.", "values": {"static_permittivity": 17.7, "electronic_permittivity": 8.52, "ionic_permittivity": 9.2, "refractive_index": 2.92, "principal_refractive_indices": [2.834, 2.834, 3.081], "birefringence": 0.247, "reflectance_below_the_gap": 0.24, "electronic_polarisability_Å3_per_formula_unit": 15.0, "static_permittivity_tensor": [[15.8, 0, 0], [0, 15.8, 0], [0, 0, 21.5]], "electronic_permittivity_tensor": [[8.03, 0, 0], [0, 8.03, 0], [0, 0, 9.49]], "born_charges_e": [{"site": "Sr", "mean": 2.79, "tensor": [[2.2, 0, 0], [0, 2.2, 0], [0, 0, 3.99]]}, {"site": "In", "mean": 2.12, "tensor": [[2.36, 0, 0], [0, 2.36, 0], [0, 0, 1.63]]}, {"site": "N", "mean": -3.52, "tensor": [[-3.46, 0, 0], [0, -3.46, 0], [0, 0, -3.63]]}], "infrared_active_frequencies_cm-1": [112, 208, 340, 368], "permittivity_that_each_adds": [0.07, 0.97, 3.03, 5.13], "other_optical_frequencies_cm-1": [39, 65, 73, 111, 112, 118, 189, 240, 369, 387, 388, 494, 496, 499], "highest_polar_longitudinal_frequency_cm-1": 515}, "structure": {"cell": {"a": 3.51, "c": 16.485}, "sites": [["Sr", "2a", 0, 0, 0], ["In", "4f", "1/3", "2/3", 0.1652], ["N", "4f", "1/3", "2/3", 0.6019]], "relaxed_in": "r²SCAN", "starting_structure": "a guess, made by putting other elements into another crystal's structure, and relaxing or resizing it with learned potentials"}, "ground_state": {"method": "r²SCAN", "program": "dft", "energy_above_hull_meV_per_atom": 0, "magnetic_order": "none"}, "notes_on_the_results": {"notes": ["The k-mesh may be coarse for the vibrations. It wasn't refined further, since a small error in their forces would change the static permittivity by under 4%.", "The least direct gap is only 0.62 eV in r²SCAN, whose gaps are usually too narrow, so the electronic permittivity and the figures that grow with it may be too large. In our tests r²SCAN's ε∞ was 7% above measurement in GaAs, but 29% in Cu₂O, whose band edge has d states.", "Of the 9.20 that the ions add to the mean permittivity, 5.13 comes from the vibration at 368 cm⁻¹ (kinetic energy 92% N), 3.03 from that at 340 cm⁻¹ (90% N and 10% In) and 0.97 from that at 208 cm⁻¹ (75% Sr and 23% In). The polar vibrations' mean frequency, weighted by what each adds and taken over inverse squares, is 325 cm⁻¹. That leaves out those under 208 cm⁻¹, which together add only 0.07.", "The lowest optical vibration's kinetic energy is 65% In and 28% Sr, and the highest one's 91% N.", "The structure's symmetry forbids piezoelectricity.", "The remaining notes are on the crystal's structure and ground state.", "At its size, the gap in r²SCAN is typically 20 to 40% too narrow, by our tests, and can be under half the real one."]}, "run_times": {"this_property": ["r²SCAN DFPT Γ-point phonons, permittivity and Born charges with their ground state (10 atoms, 363 k-points, further k-points of its own for the field's response): 62 s on 16 vCPUs (Intel Xeon)."]}}